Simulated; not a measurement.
{"formula": "CaCrFeP2", "space_group": "I-4m2", "property": "orbital make-up of the electronic states", "method": {"name": "r²SCAN, with Löwdin's projections of the states", "program": "our DFT code", "known_error": "In our tests on 61 crystals, our DFT code and VASP agreed within 0.05 eV on a centre and 1 point on a share nine times in ten, but another choice of orbitals often changes a share by 10 to 60% of itself, and typically moves a centre by 0.1 eV, or by 0.3 for an early metal's d and 0.7 for a metal's p."}, "notes": ["Our DFT code projects the states on free atoms' orbitals, made orthogonal by Löwdin's method, and our own script averages over energy, so counts and shares are approximate.", "A shell's centre is the mean energy of the middle 80% of its filled states, over all its element's atoms, and its marks are the means around their 10% and 90% points. Its count includes its share of the bonds, so a formally empty shell has one too.", "Energies are from the Fermi level, and states are counted down to −12 eV, or −17 for Cr 3d and P 3p. A shell may have gaps between its marks, so its centre is a mean and needn't be a level. Weight in a distant band can pull a mark far out, and the centre too.", "Densities of states are of both spins, and are converged to about 5%, except beside narrow peaks and in dips. Those at the Fermi level are averaged over about 0.1 eV, so beside a steep edge they take in its tail.", "The rest of the states lies in shells that aren't named, such as most elements' outer s, or in no orbital, as between the atoms. Most metals' empty p shells aren't projected on, so their neighbours' counts and shares take in part of that weight.", "The empty d shell of Ca is projected on for the shares, and not for the counts.", "The d shell of Ca is wide enough to take in part of the neighbours' states, so its weight at the Fermi level can be too high.", "The remaining notes are on the crystal's structure and ground state.", "r²SCAN puts the magnetic metals Cr, Fe and Co too low in energy beside many of their compounds, so one that has been made can seem unstable, most of all where that element is among its competing phases.", "r²SCAN can give a metal moments that are too large, or that the real one lacks, and can choose the wrong order."], "values": {"filled_shells": {"Cr 3d": {"electrons_per_atom": 5.2, "centre_eV": -2.53, "lower_mark_eV": -5.5, "upper_mark_eV": -0.7}, "Fe 3d": {"electrons_per_atom": 6.9, "centre_eV": -2.61, "lower_mark_eV": -4.9, "upper_mark_eV": -0.6}, "P 3p": {"electrons_per_atom": 4.1, "centre_eV": -4.28, "lower_mark_eV": -6.0, "upper_mark_eV": -1.7}}, "states_at_the_fermi_level_per_eV_per_atom": 0.21, "mean_states_per_eV_per_atom_in_ranges_from_the_fermi_level": {"−1.5 to 0 eV": 0.59, "−0.3 to 0 eV": 0.27, "0 to 0.3 eV": 0.45, "0 to 1.5 eV": 0.66}, "shares_at_the_fermi_level_percent": {"Fe 3d": 37, "Cr 3d": 34, "P 3p": 15, "Ca 3d": 7, "the rest": 7}, "states_at_the_fermi_level_per_eV_per_atom_of_its_element": {"Ca 3d": 0.074, "Cr 3d": 0.35, "Fe 3d": 0.38, "P 3p": 0.08}}, "structure": {"cell": {"a": 3.928, "c": 10.682}, "sites": [["Ca", "2a", 0, 0, 0], ["Cr", "2c", 0, 0.5, 0.25], ["Fe", "2d", 0, 0.5, 0.75], ["P", "4e", 0, 0, 0.3647]], "relaxed_in": "r²SCAN", "starting_structure": "a calculated one from the Alexandria database"}, "ground_state": {"method": "r²SCAN", "program": "our DFT code", "energy_above_hull_meV_per_atom": 74, "magnetic_order": "antiferromagnetic"}, "notes_on_the_results": {"notes": ["Within 1.5 eV of the Fermi level the density of states, per eV and atom and averaged over about 0.1 eV, is highest (0.98) at the upper end of that range. Within 1.5 eV of the Fermi level it is lowest (0.21) at the Fermi level."]}, "run_times": {"this_property": ["Our DFT code, r²SCAN single point with density of states, 2 runs (10 atoms, 324 k-points, 1,734-point k-mesh for the density of states, spin-polarised): 34 to 35 s each on 16 vCPUs (AMD EPYC).", "Of these, the runs added for the analysis of the shells (methods run: r²SCAN) used 9.1 vCPU-minutes.", "Of these, the runs added for the analysis of the Fermi level (methods run: r²SCAN) used 9.3 vCPU-minutes.", "A calculation may also rest on runs that weren't added for it."]}}